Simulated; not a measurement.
{"what": "Modifying a surface, as before an etch: added F, on bare InP(110)", "coverage": "30 F atoms in the cell, which is 20.4 per nm², or 5 for each (1×1) cell of the unreconstructed face", "series": "The coverage changes, through 2, 4, 6, 8, 12, 16, 18, 24 and 30 in the cell.", "method": "Plane-wave PAW DFT in our DFT code, with a smooth cutoff centred on 570 eV, a Γ-centred 3×3 mesh, a dipole correction, and Gaussian smearing of 0.02 eV, extrapolated to zero. Slabs and gases were relaxed in r²SCAN+rVV10. RPBE, rev-vdW-DF2 and HSE06 are single points on the r²SCAN+rVV10 structures and lattice, and of those only rev-vdW-DF2 has dispersion. The cell keeps the untreated lattice, so a modified layer can be strained. Energies have no zero-point, thermal or spin–orbit terms, and none is a barrier. Each slab's energy had a search for lower electronic states, spin-polarised ones included (a lighter one in HSE06). Each gas is the lowest of a few shapes, in each functional's own lowest spin, which needn't be the measured ground state.", "starting_surface": "In₃₀P₃₀, over 147.0 Å². The slab was cut from the bulk crystal, with 5 atomic layers and a bare, relaxed back. The lowest 2 are held.", "search": "Basin hopping with short anneals, on the learned potentials PET-MAD-XS and PET-MAD-S (1.6), which have no spin, tried 18,012 structures, with the added atoms on the surface, in its bonds and beneath it. From the lowest, 200 more were tried on another learned potential. In at least one round the lowest there didn't count, as part of its layer had come off or stood too high. The lowest structures on like materials and at a neighbouring coverage (after a further search) were also tried here, first on a learned potential. The structure shown was missed by this coverage's own search, and found by a further search from a neighbouring coverage's lowest. The surface's own atoms could move, but none was added or lost. A structure didn't count if a molecule had come off, if two like added atoms had bonded, if one lay among the held atoms, or if it stood over 6 Å above the starting top. DFT calculated 24 of them and relaxed 13, with PET-MAD-S choosing the optimiser's steps. The lowest in this cell needn't be the real surface's form, nor one that it can reach.", "known_errors": "This kind's check against measurements passed for structures, and missed for energies and levels. In r²SCAN+rVV10, 25 bond lengths of adatoms on metals, Si and Ge were off by a mean 1.3% (0.03 Å), and the commonest site was right in all 30 layers, though for I on Ni(100) the lowest structure was a rebuilt one, and not the measured overlayer. It overbound H, O, Cl and I on metals by a mean 12% of the bond to the free atom (0.41 eV in 14 cases, against a mark of 8%), and by 28% in the four with a halogen. On those 14, rev-vdW-DF2 erred by 12% and RPBE by 5%. They take the lowest calculated coverage, which can be below the measured one. In r²SCAN+rVV10, eight changes of a work function, ionisation energy or electron affinity were off by a mean 38% (0.51 eV, against a mark of 25%), and 11 of 12 measured signs were right. The largest error was 87% (2.6 eV), for O on diamond, where the search found a rebuilt layer that the real surface needn't have. No binding energy was checked on a semiconductor. Against nine measured enthalpies of reactions among main-group gases, the bare electronic energies were off by a mean 2% (0.16 eV) in r²SCAN+rVV10, 8% in RPBE, 5% in rev-vdW-DF2 and 2% in HSE06. Against four of tungsten's fluorides, which also lack spin–orbit coupling, r²SCAN+rVV10 overbound by a mean 7% (0.9 eV). Removal energies haven't been checked against measurements, and aren't etch rates. They can jump by several eV between coverages, with how well the hole heals. Of about 1,600 whose remaining atoms another calculation also reached, a fifth were over 10% lower with the rest in its lowest known form. RPBE's removal energies can be far below the others'. In one test each on Si, TiN and HfO₂, relaxing the slabs in RPBE at its own volume raised them by 1, 5 and 19% (up to 0.65 eV), which closed under a fifth of that difference. A second search, twice as hard and from another seed, ended over 0.05 eV a cell above or below the first in 3 of 78 plain overlayers, and in 33 of 76 rebuilt layers. Those 33 differed by a median 3% of the mean reaction energy (0.04 eV), and four by over 10%. On the same structures and one k-point, VASP differed from our DFT code by a mean 0.7% in both 173 reaction energies (0.01 eV) and 100 removal energies (0.03 eV). Lower structures can still have been missed. A rebuilt layer's shift of levels depends on the structure that its search ended in, which all the methods share. In 76 such layers a second search moved it by a mean 22% (0.24 eV) in r²SCAN+rVV10, and by up to 2 eV, with a change of sign. It moved 78 plain overlayers' shifts by a mean 4%, and seven of those by 0.05 to 0.5 eV.", "lowest_structure_in_r²SCAN+rVV10": "Back bonds broken in the cell: 12. Added atoms that lie beneath a neighbour: 12. Atoms other than H, N, O, S and halogens that lie over 1.2 Å from the starting places that they best match: 5 P (up to 3.3 Å; 4 lifted by over 1.5 Å, and at most 2.2). New bonds among the surface's own atoms: 1 P–P.", "reaction_energies_eV (negative is downhill)": [{"reaction": "1/2 F₂(g) → F(surface)", "mean_from_the_starting_surface": {"r²SCAN+rVV10": -3.53, "RPBE": -3.0, "rev-vdW-DF2": -3.28, "HSE06": -3.34}, "methods_on_its_sign": "they agree", "mean_from_24_to_30_in_the_cell": {"r²SCAN+rVV10": -3.48, "RPBE": -2.92, "rev-vdW-DF2": -3.23, "HSE06": -3.28}}, {"reaction": "F(g) → F(surface)", "mean_from_the_starting_surface": {"r²SCAN+rVV10": -4.4, "RPBE": -3.97, "rev-vdW-DF2": -4.45, "HSE06": -4.11}, "methods_on_its_sign": "they agree"}, {"reaction": "HF(g) → F(surface) + 1/2 H₂(g)", "mean_from_the_starting_surface": {"r²SCAN+rVV10": -0.72, "RPBE": -0.3, "rev-vdW-DF2": -0.57, "HSE06": -0.43}, "methods_on_its_sign": "they agree"}], "taking_off_an_atom": {"about": "The energy to take one atom of the surface into the gas, alone or with ligands from within 5 Å. PET-MAD-S ranked up to 12 unlike atoms that have enough within that reach, mostly with only their own and the nearest others, and DFT relaxed what the easiest of those left behind. That had no further search, so each value is an upper bound on its reaction's energy in this cell. A lone atom was taken from a modified site. Bonds and moves are net changes, since a like atom can drop into the hole. Only these products were tried.", "from_this_surface": [{"leaves_as": "InF(g)", "its_unpaired_electrons_in_r²SCAN+rVV10": 0, "energy_eV": {"r²SCAN+rVV10": 2.79, "RPBE": 0.89, "rev-vdW-DF2": 1.92, "HSE06": 2.01}, "methods_on_the_sign": "they agree", "bonds_cut": {"In–P": 2, "In–F": 2}, "net_bonds_gained_by_the_rest": {"P–P": 1}, "its_ligands": "It had 1 of its 1 ligand already.", "atoms_tried": 6, "largest_move_of_the_rest_Å": 1.67}, {"leaves_as": "InF₃(g)", "its_unpaired_electrons_in_r²SCAN+rVV10": 0, "energy_eV": {"r²SCAN+rVV10": 4.04, "RPBE": 1.66, "rev-vdW-DF2": 3.22, "HSE06": 2.8}, "methods_on_the_sign": "they agree", "bonds_cut": {"In–P": 1, "In–F": 3}, "its_ligands": "It had 3 of its 3 ligands already.", "atoms_tried": 6, "largest_move_of_the_rest_Å": 2.13}, {"leaves_as": "PF₃(g)", "its_unpaired_electrons_in_r²SCAN+rVV10": 0, "energy_eV": {"r²SCAN+rVV10": 0.49, "RPBE": -0.58, "rev-vdW-DF2": 0.2, "HSE06": -0.1}, "methods_on_the_sign": "they disagree, though the two with dispersion agree", "bonds_cut": {"In–P": 1}, "its_ligands": "It had 3 of its 3 ligands already.", "atoms_tried": 6, "largest_move_of_the_rest_Å": 2.09}], "from_the_starting_surface": [{"leaves_as": "In(g)", "its_unpaired_electrons_in_r²SCAN+rVV10": 1, "energy_eV": {"r²SCAN+rVV10": 5.54, "RPBE": 4.17, "rev-vdW-DF2": 4.62, "HSE06": 5.3}, "methods_on_the_sign": "they agree", "bonds_cut": {"In–P": 3}, "net_bonds_gained_by_the_rest": {"P–P": 2, "In–P": -2}, "atoms_tried": 2, "largest_move_of_the_rest_Å": 1.55, "with_the_rest_in_its_lowest_known_form": {"about": "Another calculation reached a lower structure of the remaining atoms, by taking InO off the surface with added O (1 in the cell). Getting there from this one may take several hops, which weren't calculated.", "energy_eV": {"r²SCAN+rVV10": 5.02, "RPBE": 3.9, "rev-vdW-DF2": 4.41, "HSE06": 4.75}}}]}, "the_modified_layer": {"about": "All in r²SCAN+rVV10, as means over each group. For the surface's own atoms, two numbers are the values before and after the modification. Bonds are judged by distance. A back bond joins two of the starting surface's atoms, other than H and terminal groups, and counts as broken once it's 25% longer or another atom has gone into it. ICOHP (more negative for a stronger covalent bond, and not a bond energy) and the bond order ICOBI come from our DFT code's own, still provisional projection, and compare only between bonds of the same elements. Bader's charges are left out where their basins are in doubt. Löwdin's depend on the projection, and show only trends.", "added_atoms": [{"atoms": "11 F, bonded to 1 P", "height_over_those_Å": 0.78, "Bader_charge_e": -0.81, "Löwdin_charge_e": -0.41, "F–P": {"length_Å": 1.566, "range_Å": [1.53, 1.61], "ICOHP_eV": -9.39, "ICOBI": 0.67}}, {"atoms": "5 F, bonded to 2 In", "height_over_those_Å": 0.6, "Bader_charge_e": -0.77, "Löwdin_charge_e": -0.51, "F–In": {"length_Å": 2.138, "range_Å": [2.07, 2.23], "ICOHP_eV": -3.38, "ICOBI": 0.34}}, {"atoms": "5 F, bonded to 1 P, with at least one of those over 0.6 Å above it", "height_over_those_Å": -1.12, "Bader_charge_e": -0.83, "Löwdin_charge_e": -0.43, "F–P": {"length_Å": 1.631, "range_Å": [1.58, 1.66], "ICOHP_eV": -7.97, "ICOBI": 0.56}}, {"atoms": "3 F, bonded to 2 In, with at least one of those over 0.6 Å above it", "height_over_those_Å": -0.07, "Bader_charge_e": -0.79, "Löwdin_charge_e": -0.51, "F–In": {"length_Å": 2.161, "range_Å": [2.07, 2.26], "ICOHP_eV": -3.18, "ICOBI": 0.31}}, {"atoms": "2 F, bonded to 3 In, with at least one of those over 0.6 Å above it", "height_over_those_Å": -0.1, "Bader_charge_e": -0.79, "Löwdin_charge_e": -0.49, "F–In": {"length_Å": 2.268, "range_Å": [2.13, 2.39], "ICOHP_eV": -2.41, "ICOBI": 0.25}}, {"atoms": "2 F, bonded to 1 In and 1 P, with at least one of those over 0.6 Å above it", "height_over_those_Å": 0.15, "Bader_charge_e": -0.82, "Löwdin_charge_e": -0.44, "F–In": {"length_Å": 2.345, "ICOHP_eV": -2.1, "ICOBI": 0.19}, "F–P": {"length_Å": 1.7, "ICOHP_eV": -6.82, "ICOBI": 0.48}}, {"atoms": "1 F, bonded to 1 In and 1 P", "height_over_those_Å": 0.85, "Bader_charge_e": -0.8, "Löwdin_charge_e": -0.43, "F–In": {"length_Å": 2.262, "ICOHP_eV": -2.54, "ICOBI": 0.25}, "F–P": {"length_Å": 1.712, "ICOHP_eV": -6.62, "ICOBI": 0.47}}, {"atoms": "1 F, bonded to 1 In", "height_over_those_Å": 1.68, "Bader_charge_e": -0.7, "Löwdin_charge_e": -0.52, "F–In": {"length_Å": 1.922, "ICOHP_eV": -5.94, "ICOBI": 0.65}}], "lowest_and_highest_added_atom_over_the_starting_top_Å": [-1.52, 3.21], "mean_distance_to_the_nearest_like_added_atom_Å": {"F": 2.41}, "the_surface's_atoms": [{"atoms": "2 In, bonded to 1 F of the added atoms", "rise_Å": -0.29, "Bader_charge_e": [0.93, 1.22], "change_of_Löwdin_charge_e": 0.32, "back_bonds_an_atom": {"before": 4.0, "kept": 3.0, "broken": 1.0}, "kept_back_bonds": {"to": "P", "length_Å": [2.563, 2.519], "ICOHP_eV": [-4.35, -4.7], "ICOBI": [0.75, 0.799]}}, {"atoms": "5 In, bonded to 2 F of the added atoms", "rise_Å": 0.06, "Bader_charge_e": [0.91, 1.38], "change_of_Löwdin_charge_e": 0.42, "back_bonds_an_atom": {"before": 3.6, "kept": 2.6, "broken": 1.0}, "kept_back_bonds": {"to": "P", "length_Å": [2.548, 2.556], "ICOHP_eV": [-4.49, -4.52], "ICOBI": [0.791, 0.764]}}, {"atoms": "2 In, bonded to 3 F of the added atoms", "rise_Å": 0.35, "Bader_charge_e": [0.87, 1.48], "change_of_Löwdin_charge_e": 0.46, "back_bonds_an_atom": {"before": 3.0, "kept": 2.0, "broken": 1.0}, "kept_back_bonds": {"to": "P", "length_Å": [2.514, 2.528], "ICOHP_eV": [-4.81, -4.71], "ICOBI": [0.883, 0.815]}}, {"atoms": "2 In, bonded to 4 F of the added atoms", "rise_Å": 0.29, "Bader_charge_e": [0.87, 1.79], "change_of_Löwdin_charge_e": 0.66, "back_bonds_an_atom": {"before": 3.0, "kept": 1.5, "broken": 1.5}, "kept_back_bonds": {"to": "P", "length_Å": [2.515, 2.575], "ICOHP_eV": [-4.72, -4.48], "ICOBI": [0.855, 0.714]}}, {"atoms": "1 lifted P, bonded to 3 F of the added atoms", "rise_Å": 2.16, "Bader_charge_e": [-0.82, 2.58], "change_of_Löwdin_charge_e": 2.12, "back_bonds_an_atom": {"before": 3.0, "kept": 1.0, "broken": 2.0}, "kept_back_bonds": {"to": "In", "length_Å": [2.509, 2.728], "ICOHP_eV": [-5.07, -3.5], "ICOBI": [0.967, 0.498]}}, {"atoms": "1 lifted P, bonded to 4 F of the added atoms", "rise_Å": 1.82, "Bader_charge_e": [-0.82, 2.95], "change_of_Löwdin_charge_e": 2.39, "back_bonds_an_atom": {"before": 3.0, "kept": 0.0, "broken": 3.0, "new": {"P": 1.0}}}, {"atoms": "1 P, bonded to 6 F of the added atoms", "rise_Å": 1.49, "Bader_charge_e": [-0.82, 4.02], "change_of_Löwdin_charge_e": 2.77, "back_bonds_an_atom": {"before": 3.0, "kept": 0.0, "broken": 3.0}}, {"atoms": "1 lifted P, bonded to 6 F of the added atoms", "rise_Å": 1.71, "Bader_charge_e": [-0.82, 4.02], "change_of_Löwdin_charge_e": 2.78, "back_bonds_an_atom": {"before": 3.0, "kept": 0.0, "broken": 3.0}}], "broken_back_bonds_in_the_cell": 12}, "levels_eV": {"about": "The edges are the highest filled and lowest empty levels on the mesh, from the vacuum over the top face. The whole slab's are often states of its untreated back, so the upper half's take only levels with a third or more of their weight above about the starting slab's middle, and can jump by 1 eV or more as a level crosses that share. They are a thin slab's, which may be surface states, and aren't the bulk's ionisation energy or electron affinity.", "edges": {"r²SCAN+rVV10": {"before": {"whole_slab": [-5.41, -4.01], "upper_half": [-5.41, -4.01]}, "after": {"whole_slab": [-6.5, -5.02], "upper_half": [-6.95, -5.02]}}, "HSE06": {"before": {"whole_slab": [-5.6, -3.83], "upper_half": [-5.6, -3.83]}, "after": {"whole_slab": [-6.8, -4.93], "upper_half": [-7.28, -4.93]}}}, "rise_of_the_vacuum_level_over_the_held_atoms'_potential": {"r²SCAN+rVV10": 1.01, "RPBE": 1.04, "rev-vdW-DF2": 1.1, "HSE06": 1.13}}, "other_structures": {"others_that_r²SCAN+rVV10_relaxed_to_within_0.01_to_0.2_eV_a_cell": 2, "some_with_other_sites_or_bonds (which needn't be the next lowest)": [{"r²SCAN+rVV10_energy_above_this_one_eV_a_cell": 1.25, "added_atoms": "15 F bonded to 1 P; 8 F bonded to 2 In; 2 F bonded to 1 In and 1 P; 1 F bonded to 1 In; 1 F bonded to 1 In and 1 P, with at least one of those over 0.6 Å above it; 1 F bonded to 1 P, with at least one of those over 0.6 Å above it; 1 F bonded to 3 In; 1 F bonded to 3 In, with at least one of those over 0.6 Å above it. Broken bonds of the surface's own: 12. New ones: 2."}]}, "structure": {"about": "Relaxed in r²SCAN+rVV10, in Cartesian Å, and without its 24 deepest atoms.", "cell": [[12.486, 0.0, 0.0], [0.0, 11.772, 0.0], [0.0, 0.0, 28.0]], "added": ["F 4.13 1.52 13.98", "F 2.74 11.37 13.77", "F 10.02 8.94 13.66", "F 12.01 10.01 13.63", "F 5.58 11.02 13.57", "F 5.78 3.56 13.41", "F 6.39 5.75 13.25", "F 7.62 10.05 13.21", "F 5.71 8.75 13.19", "F 2.03 1.71 12.93", "F 7.72 4.14 12.25", "F 8.83 6.87 12.15", "F 4.54 5.02 12.08", "F 11.77 8.76 11.81", "F 4.78 10.15 11.63", "F 6.70 11.44 11.62", "F 9.67 9.37 11.45", "F 6.81 9.20 11.23", "F 5.84 3.39 11.16", "F 10.84 5.13 11.15", "F 1.75 11.35 11.05", "F 6.47 5.56 10.97", "F 2.95 1.98 10.13", "F 7.85 1.84 10.04", "F 5.16 7.47 9.78", "F 10.70 7.22 9.65", "F 5.42 1.15 9.64", "F 10.44 1.33 9.55", "F 0.54 1.60 9.37", "F 8.05 7.54 9.26"], "others": ["P 3.28 0.78 12.94", "P 10.81 9.72 12.60", "P 6.23 10.04 12.49", "P 10.60 0.10 12.32", "P 6.18 4.56 12.26", "P 1.90 7.50 10.92", "In 8.77 0.07 10.57", "In 8.89 5.94 10.47", "In 12.23 11.76 10.38", "In 3.77 0.06 10.36", "In 12.46 6.07 10.26", "In 3.74 5.99 10.20", "In 6.37 2.83 8.75", "In 2.00 8.71 8.62", "In 6.30 8.80 8.60", "P 8.41 4.41 8.54", "P 8.24 10.47 8.52", "P 4.07 10.22 8.48", "P 12.36 10.14 8.46", "P 4.23 4.31 8.44", "P 0.06 4.41 8.38", "In 2.09 2.89 8.38", "In 10.16 8.86 8.28", "In 10.47 3.00 8.23", "In 0.02 11.71 6.45", "In 8.26 5.87 6.44", "P 6.24 1.56 6.44", "In 4.21 11.74 6.44", "In 4.18 5.88 6.42", "P 6.23 7.42 6.41", "P 2.10 7.39 6.40", "In 8.28 0.06 6.38", "In 0.03 5.93 6.35", "P 2.10 1.41 6.34", "P 10.36 7.32 6.31", "P 10.43 1.43 6.28"]}, "run_times": ["r²SCAN+rVV10 relaxation of the starting surface in our DFT code, with other functionals' single points (60 atoms): 1,436 s on 16 vCPUs (AMD EPYC 9755).", "r²SCAN+rVV10 relaxations of a gas in our DFT code, with other functionals' single points, 8 runs (1 to 4 atoms): 29 to 1,851 s each on 8 vCPUs (AMD EPYC, Intel Xeon).", "relaxations with the treatment undone, on the learned potential PET-MAD-S (1.6): 33 s on 16 vCPUs (Intel Xeon 6975P-C).", "r²SCAN+rVV10 relaxations of the surfaces that products leave behind, in our DFT code, with other functionals' single points (59 atoms): 3,367 s on 16 vCPUs (AMD EPYC).", "HSE06 single points in our DFT code, from r²SCAN+rVV10's states (59 atoms): 3,872 s on 32 vCPUs (AMD EPYC 9755).", "basin hopping on the learned potentials PET-MAD-XS and PET-MAD-S (1.6), 4 runs (90 atoms): 1,773 to 3,256 s each on 16 vCPUs (AMD EPYC, Intel Xeon).", "random changes to structures, with no calculation: 7 s on 4 vCPUs (Intel Xeon).", "relaxations with a learned potential, and not DFT, 4 runs (90 atoms): 3 to 61 s each on one shared H100.", "r²SCAN+rVV10 relaxations of a coverage's candidates in our DFT code, with other functionals' single points, 2 runs (90 atoms): 2,765 to 13,400 s each on 16 vCPUs (AMD EPYC 9755, Intel Xeon).", "r²SCAN+rVV10 relaxations of the surfaces that products leave behind, in our DFT code, with other functionals' single points, 2 runs (88 atoms): 2,114 to 10,798 s each on 32 vCPUs (AMD EPYC 9755).", "HSE06 single points in our DFT code, from r²SCAN+rVV10's states, 2 runs (88 atoms): 62 to 196 s each on one H100."]}